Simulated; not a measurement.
{"formula": "Hf4GaP", "space_group": "I422", "property": "optical response and colour of a metal", "method": {"name": "r²SCAN", "program": "dft", "known_error": "In our tests on 21 metals, its reflectance near 633 nm missed the measured one by 4 percentage points in the median, but by 19 to 28 in copper, TiN and AuAl₂, and in an earlier test by 38 in VN."}, "notes": ["The spectrum is that of independent particles, without local fields or spin–orbit coupling. The free electrons' damping isn't calculated, but taken as 0.1 eV. The transitions between bands are smeared by 0.1 eV, and their lifetimes, which would smooth peaks and dips, are left out.", "A reflectance is a flat surface's at normal incidence, and the colour is that of its mirror reflection in daylight. They and ε are means over polarisations. The film is free-standing and has that mean ε, and the sunlight is AM1.5G. The sphere is far smaller than the wavelength, and a value for a range is a mean over photon energy.", "The lowest plasmon is taken as the first energy at which ε₁ rises through zero with an ε₂ under 2, or under 5 if that zero is sharp. The strongest peak of energy loss can lie far higher. Over 8 eV ε₁ often grazes zero, so the plasmon can be many eV wide, and another zero could have counted. Its energy hasn't been tested against measurement."], "caution": "The crystal's structure or ground state is in some doubt; see the notes after the results.", "structure": {"cell": {"a": 6.531, "c": 5.216}, "sites": [["Hf", "8j", 0.1562, 0.6562, 0.25], ["Ga", "2a", 0, 0, 0], ["P", "2b", 0, 0, 0.5]], "relaxed_in": "r²SCAN", "starting_structure": "a guess, made by putting other elements into another crystal's structure, and relaxing or resizing it with learned potentials"}, "values": {"unscreened_plasma_energy_of_free_electrons_eV": 3.29, "least_unscreened_plasma_energy_over_polarisations_eV": 2.71, "polarisation_of_plasmon_and_onset": "along c", "lowest_plasmon_eV": 18.62, "interband_onset_eV": null, "reflectance_percent": {"450 nm": 46, "550 nm": 46, "633 nm": 48, "650 nm": 49}, "permittivity_at_633_nm": {"ε1": 4.5, "ε2": 16}, "interband_ε2": {"0.5 eV": 46, "0.75 eV": 29, "1 eV": 26, "1.25 eV": 22, "1.5 eV": 19, "2 eV": 16, "3 eV": 15, "5 eV": 9.2}, "colour_CIELAB": {"L*": 74, "a*": 1, "b*": 0, "C*": 1}, "sunlight_absorbed_by_an_opaque_piece_percent": 48, "daylight_through_a_10_nm_film_percent": 28, "width_of_hyperbolic_range_eV": 0.0, "absorption_of_a_small_sphere_in_water_um2_per_um3": {"400 to 700 nm": 14, "700 to 1350 nm": 5.5}, "mean_interband_ε2_from_800_to_2500_nm": 26}, "ground_state": {"method": "r²SCAN", "program": "dft", "energy_above_hull_meV_per_atom": 0, "magnetic_order": "none"}, "notes_on_the_results": {"notes": ["The free electrons' plasma energy is 3.29 eV (2.7 across c and 4.2 along c). The plasmon is given for light polarised along c, where the crystal conducts best. That polarisation's ε₁ first rises through zero at 2.10 eV, but with an ε₂ of 13 that is too damped to count as a plasmon. The lowest zero that is sharp, or has little loss, is the plasmon at 18.62 eV.", "Up to 8 eV, the mean ε₂ of the transitions between bands has a local peak of 11 at 6.7 eV. For light polarised along c, the ε₂ of the transitions between bands is already over 1 at 0.3 eV, the lowest energy that is looked at, so no onset is given. A clear window, in which it stays under 1 just above the plasmon, is looked for only where the plasmon lies under 5 eV.", "At 633 nm, by axis, ε is 7.7 + 18i across c and −1.7 + 13i along c. Depending on the polarisation, it reflects 47% across c and 50% along c, a contrast of 3 points.", "The absorption of a small sphere of it in water has no strong, clear peak between 0.5 and 5 eV, but rises to 47 μm² per μm³ by 5 eV. The sphere's plasmon needs ε₁ near −3.5 and a small ε₂.", "From 0.50 eV to 2.10 eV, ε₁ is negative for one polarisation and positive for another, and that is the widest of several such stretches. But to count as hyperbolic it has to be larger in size than ε₂ in both, and no such range is 0.05 eV wide. Within that stretch it comes nearest at 1.44 eV, where ε is 8.9 + 19i across c and −9.3 + 20i along c.", "The remaining notes are on the crystal's structure and ground state.", "Learned potentials relaxed some other structures of this formula and put them higher, and DFT didn't calculate them, so one may still be lower."]}, "run_times": {"this_property": ["r²SCAN single point with independent-particle optics (6 atoms, 9×9×9 k-mesh, 115 bands, k·p interpolation between the k-points): 84 s on 4 vCPUs (AMD EPYC)."]}}